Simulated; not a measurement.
{"formula": "KCu2Mg2V3O12", "space_group": "C2/c", "property": "effective masses", "method": {"name": "r²SCAN without spin–orbit coupling or phonons, as the bare bands' conductivity masses, averaged over each edge's carriers at 300 K", "program": "The DFT code and BoltzTraP2 26.3.1"}, "notes": ["A carrier's mass is the harmonic mean over directions.", "The distance to the next band is the least at one k-point, among the states within 0.1 eV of the edge.", "The moments are held in their order, which a real crystal may have lost at 300 K. Another order, even of nearly the same energy, can halve or double a heavy mass.", "Values are capped at 50 mₑ. A heavier mass is only rough, and the interpolation's noise can make it far too light.", "Coordinates of k are in the reciprocal axes of the conventional cell.", "The remaining notes are on the crystal's structure and ground state.", "r²SCAN can choose the wrong magnetic order, or give one to a crystal that really has none."], "caution": "Some of these results are doubtful; see the notes after them.", "values": {"electron_mass_mₑ": "over 50", "electron_masses_by_direction_mₑ": {"at 2° from the normal to the bc plane": "over 50", "at 2° from c": "over 50", "along b": "over 50"}, "electron_density_of_states_mass_mₑ": 22, "effective_density_of_conduction_states_at_300_K_per_cm3": 2.6e+21, "conduction_bottom_at": "zone-boundary point k = (0.5, 0.5, 0)", "distance_to_the_next_conduction_band_of_its_spin_eV": 0.52, "hole_mass_mₑ": 7.1, "hole_masses_by_direction_mₑ": {"along c": 2.4, "along b": "over 50", "normal to the bc plane": "over 50"}, "hole_density_of_states_mass_mₑ": 10, "effective_density_of_valence_states_at_300_K_per_cm3": 8.4e+20, "valence_top_at": "zone-boundary point k = (1, 0, −0.5)", "distance_to_the_next_valence_band_of_its_spin_eV": 0.11}, "structure": {"cell": {"a": 12.076, "b": 12.589, "c": 6.974, "beta": 112.55}, "sites": [["K", "4e", 0, 0.0073, 0.25], ["Cu", "4e", 0, 0.4949, 0.25], ["Cu", "4e", 0, 0.7327, 0.25], ["Mg", "8f", 0.213, 0.16, 0.622], ["V", "4e", 0, 0.2849, 0.25], ["V", "8f", 0.2344, 0.1206, 0.1184], ["O", "8f", 0.0378, 0.2088, 0.4666], ["O", "8f", 0.1092, 0.3798, 0.2675], ["O", "8f", 0.1114, 0.3894, 0.8265], ["O", "8f", 0.1541, 0.1753, 0.8748], ["O", "8f", 0.1798, 0.0017, 0.6115], ["O", "8f", 0.2172, 0.1869, 0.3191]], "relaxed_in": "r²SCAN", "starting_structure": "a measured one from the Crystallography Open Database"}, "ground_state": {"method": "r²SCAN", "program": "dft", "energy_above_hull_meV_per_atom": 17, "magnetic_order": "antiferromagnetic"}, "notes_on_the_results": {"notes": ["Electrons, whose edge lies at the zone-boundary point k = (0.5, 0.5, 0): 65 mₑ at 2° from the normal to the bc plane, 500 at 2° from c and 1000 along b, with a harmonic mean of 160. Their density-of-states mass, with all bands and valleys, is 22.3 mₑ. At the edge's own wavevector, the next band of its spin lies 0.54 eV higher. Among the states within 0.1 eV of the edge, that vertical distance falls to about 0.52 eV.", "Holes, whose edge lies at the zone-boundary point k = (1, 0, −0.5): 2.37 mₑ along c, 810 along b and 1100 normal to the bc plane, with a harmonic mean of 7.08. Their density-of-states mass, with all bands and valleys, is 10.4 mₑ. At the edge's own wavevector, the next band of its spin lies 0.23 eV lower. Among the states within 0.1 eV of the edge, that vertical distance falls to about 0.11 eV.", "HSE06 puts the valence top at zone-boundary point k = (0.5, 0.5, 0), so the holes' masses may differ from these.", "The gap of these bands, 1.02 eV, is well under HSE06's, 3.47, but HSE06 can overstate the gaps of such compounds, so either may be the nearer.", "The remaining notes are on the crystal's structure and ground state.", "Without a U, the gap in r²SCAN of a compound with moments on an open d shell can be several times too narrow."], "on_the_method": {"known_error": "We have no test on magnets or on bands as narrow as its electrons' and holes', whose masses depend strongly on the functional, and whose real carriers often hop as small polarons."}}, "run_times": {"this_property": ["r²SCAN single point with band energies, 7 runs (40 atoms, 72 k-points, spin-polarised): from 66 s (bands at 1 k-point) to 4.6 min (bands at 160 k-points) on 16 vCPUs (AMD EPYC), summing to 23 min.", "BoltzTraP2, band interpolation and Boltzmann transport (40 atoms, 6 bands, 237 irreducible k-points): 3 s on 4 vCPUs (AMD EPYC).", "Together these used 6.1 vCPU-hours."]}}